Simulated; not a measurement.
{"formula": "PdZnIn", "space_group": "Cmcm", "property": "relaxed structure and formation energy", "method": {"name": "r²SCAN", "program": "dft", "known_error": "On alloys and other crystals with few anions or none in our tests, it missed measured formation enthalpies by 0.05 eV per atom and volumes by 1.5% on average. Its competing phases and elements may have used any of our builds. Put on one zero, their energies agreed within 0.13 meV per atom in nine of ten, but about one magnetic run in fifty ended in another state."}, "notes": ["A learned potential took the relaxation's first steps, and DFT finished it. No distortion of lower symmetry was looked for, except any that an order of spins or orbitals brings, so the crystal may be unstable against one.", "The hull is built from a list of measured and predicted phases of these elements, in the same method. Most of those were relaxed by a learned potential and then loosely by DFT, which in a few left the potential's cell as it was.", "In our tests the cohesive energies of 22 transition metals missed by 0.4 eV per atom on average, and a compound carries its elements' errors in proportion.", "The states at the Fermi level are averaged over about 0.1 eV.", "The formation energy is relative to fcc Pd (ferromagnetic in r²SCAN, unlike the real metal; the moments lower that metal by about 10 meV per Pd atom), hcp Zn and tetragonal In.", "Our list of phases has no other structure of this formula, so none was compared."], "structure": {"cell": {"a": 4.133, "b": 9.524, "c": 5.259}, "sites": [["Pd", "4c", 0, 0.4147, 0.25], ["Zn", "4a", 0, 0, 0], ["In", "4c", 0, 0.7098, 0.25]], "relaxed_in": "r²SCAN", "before_relaxation": {"source": "a calculated one from the Alexandria database", "space_group": "Cmcm", "cell": {"a": 4.166, "b": 9.627, "c": 5.338}, "sites": [["Pd", "4c", 0, 0.4132, 0.25], ["Zn", "4a", 0, 0, 0], ["In", "4c", 0, 0.7087, 0.25]]}}, "values": {"formation_energy_eV_per_atom": -0.448, "energy_above_hull_meV_per_atom": 28, "cohesive_energy_eV_per_atom": 3.1, "band_gap_eV": 0.0, "states_at_fermi_level_per_eV_per_atom": 0.27, "unenhanced_sommerfeld_coefficient_mJ_per_K2_per_mol_of_atoms": 0.64, "density_g_per_cm3": 9.2, "volume_Å3_per_atom": 17.25, "magnetic_order": "none", "dimensions_of_bonding": 3, "is_polar": false, "nearest_neighbours_Å": {"Pd–Zn": 2.58, "Pd–In": 2.81}, "neighbours": {"Pd": "4 Zn at 2.58 Å, 5 In (1 at 2.81, 2 at 2.84 and 2 at 2.88 Å) and 2 Pd at 3.09 Å", "Zn": "4 Pd at 2.58 Å, 2 Zn at 2.63 Å and 6 In (2 at 3.06 and 4 at 3.16 Å)", "In": "5 Pd (1 at 2.81, 2 at 2.84 and 2 at 2.88 Å), 6 Zn (2 at 3.06 and 4 at 3.16 Å) and 4 In at 3.43 Å"}, "lowest_mixture_of_other_formulas": [{"formula": "Pd2In3", "space_group": "P-3m1", "share_of_atoms": 0.556, "formation_energy_eV_per_atom": -0.556, "structure_is_from": "the Materials Project"}, {"formula": "PdZn3", "space_group": "I4/mmm", "share_of_atoms": 0.444, "formation_energy_eV_per_atom": -0.376, "structure_is_from": "the Materials Project"}], "energy_above_that_mixture_meV_per_atom": 28}, "notes_on_the_results": {"notes": ["The relaxed crystal is itself among the listed phases, one from Alexandria.", "No lower state came from starting with parallel spins."]}, "run_times": {"relaxation_and_ground_state": ["The learned potential PET-MAD, first guess at the structure, which DFT may not use (6 atoms): 10 s on 4 vCPUs (AMD EPYC).", "r²SCAN single point, 5 runs (6 atoms): from 8 s (320 k-points, light settings) to 19 s (960 k-points) on 4 vCPUs (AMD EPYC), summing to 58 s.", "r²SCAN relaxation (6 atoms, 384 k-points, 7 steps): 18 s on 4 vCPUs (AMD EPYC).", "r²SCAN relaxation (6 atoms, 960 k-points, 6 steps): 12 s on 16 vCPUs (AMD EPYC).", "r²SCAN single point with band energies (6 atoms, 400 k-points, bands at 357 k-points): 9 s on 16 vCPUs (AMD EPYC).", "Together these used 11 vCPU-minutes."]}}